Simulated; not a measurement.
{"material": "an amorphous solid of 25.0% Ge, 25.0% Sb, 50.0% Te by atoms", "nominal_atomic_percent": {"Ge": 25.0, "Sb": 25.0, "Te": 50.0}, "how_its_cells_were_made": "A learned potential (a NEP) cooled 6 melts of about 96 atoms (starting temperature 1200 K) at 0.7 to 6.3 K/ps, under 0.3 GPa, and another, PET-MAD, annealed them. VASP, in r²SCAN+rVV10 without spin, then relaxed each glass's atoms and volume at 0 K. The melts were cooled under a load, which was chosen to bring six trial glasses near their measured densities. So fast a quench leaves more disorder than a real glass has, and the composition may really crystallise or unmix.", "cell": "Number 2 of 6. One cell's values scatter about the glass's.", "atoms_in_the_cell": {"Ge": 24, "Sb": 24, "Te": 48}, "structure": {"method": "A learned potential's quench, last relaxed in r²SCAN+rVV10 by our DFT code.", "cubic_cell_side_angstrom": 14.649, "positions_angstrom": {"Ge": [[12.95, 0.5, 1.61], [4.64, 5.07, 5.31], [7.49, 5.24, 8.21], [5.98, 6.06, 10.06], [7.43, 6.95, 0.39], [11.74, 9.71, 13.93], [13.39, 3.76, 11.75], [1.42, 9.67, 7.72], [2.93, 6.14, 6.69], [9.1, 12.43, 1.75], [8.3, 8.91, 13.68], [7.94, 14.56, 10.73], [1.94, 4.77, 10.41], [8.87, 8.61, 7.49], [12.35, 1.61, 10.39], [3.57, 6.2, 9.14], [12.88, 12.68, 1.18], [11.56, 8.5, 10.3], [3.88, 12.41, 1.44], [13.58, 12.48, 9.92], [4.46, 5.54, 2.84], [6.36, 10.82, 10.07], [5.44, 13.19, 13.05], [1.46, 11.8, 6.07]], "Sb": [[8.53, 0.44, 2.39], [10.76, 1.99, 1.32], [5.34, 5.81, 13.83], [9.15, 9.12, 4.81], [5.41, 10.23, 5.07], [13.69, 1.11, 4.14], [1.9, 0.62, 4.52], [3.67, 14.07, 9.71], [13.69, 8.35, 7.63], [3.97, 8.63, 0.72], [0.08, 1.78, 0.01], [11.19, 6.77, 1.87], [0.79, 6.42, 13.7], [6.85, 1.49, 6.17], [10.13, 0.9, 13.36], [11.81, 9.98, 4.21], [7.14, 5.96, 5.65], [1.91, 0.88, 11.48], [14.17, 7.31, 4.98], [10.4, 3.16, 6.28], [3.97, 1.35, 0.68], [0.59, 10.84, 14.56], [12.79, 14.48, 6.62], [9.7, 12.5, 7.7]], "Te": [[6.13, 7.64, 2.69], [7.85, 11.7, 4.88], [7.77, 12.17, 12.06], [1.6, 2.5, 9.18], [0.98, 14.07, 7.43], [4.22, 2.73, 6.3], [7.09, 13.42, 8.41], [0.69, 12.95, 3.47], [12.84, 2.41, 7.82], [13.35, 10.22, 11.49], [10.47, 7.55, 12.73], [2.16, 6.45, 1.89], [2.59, 8.48, 5.61], [9.85, 6.34, 8.58], [13.72, 8.55, 0.84], [6.23, 8.29, 11.54], [5.84, 11.04, 0.44], [4.12, 12.41, 6.27], [9.92, 0.47, 5.58], [6.87, 4.43, 11.94], [4.79, 14.4, 2.93], [8.96, 5.1, 1.36], [10.73, 12.79, 14.13], [12.6, 10.85, 6.84], [11.07, 13.74, 9.91], [0.6, 4.98, 6.28], [2.51, 4.17, 12.86], [2.23, 8.97, 13.02], [7.47, 0.84, 14.39], [14.32, 6.18, 10.83], [3.9, 11.71, 11.22], [6.19, 8.66, 7.44], [9.83, 9.29, 1.58], [11.26, 6.62, 4.79], [10.78, 3.74, 11.02], [2.91, 8.62, 9.65], [7.87, 3.46, 4.37], [1.83, 2.57, 2.16], [9.41, 10.2, 9.55], [5.44, 0.97, 11.35], [13.2, 4.17, 14.45], [7.98, 2.68, 8.53], [12.4, 3.61, 4.17], [11.31, 12.65, 3.41], [14.2, 13.98, 12.12], [2.32, 13.61, 14.34], [2.31, 10.44, 2.36], [5.76, 3.79, 1.3]]}}, "density": {"method": "The volume that VASP's r²SCAN+rVV10 gave after the learned potential's quench.", "known_error": "It was about 4% under the measured density in 32 chalcogenide glasses and films.", "g_per_cm3": 5.7}, "thermal_conductivity": {"method": "Calculated by the harmonic theory of Allen and Feldman, in r²SCAN+rVV10 without spin, by our plane-wave PAW DFT code. That relaxed the cell's atoms again at its volume, to 0.003 eV/Å, and found its force constants by perturbation theory, at 300 eV and Γ. They were interpolated to 4×4×4 wavevectors. The long-ranged forces of the Born charges are left out in this cell, where the filled and empty levels at that k-point, which may be a defect's, lie within 0.5 eV, and the levels there are smeared by 0.05 eV. A mode's diffusivity sums its couplings to the others by the heat flux, and we gave that sum's delta function a Gaussian's standard deviation of 0.3 meV, which is four spacings of the lower half of the modes. The modes have Bose–Einstein statistics, and the structure is frozen at every temperature. Anharmonicity, the long free paths of sound waves, any electrons' heat and a film's interfaces are left out.", "known_error": "It usually reads low, and it failed its check on changes. For about 35 chalcogenide glasses and films at room temperature, it gave a median of about 0.75 of the measured value, and 0.6 to 1.15 for eight in ten. Most bulk selenides read about 0.7, as did Ge₂Sb₂Te₅, the best-measured film, while one laboratory's films and two Te-rich glasses mostly read high. It followed the changes among bulk Ge–Ga–Se glasses, but among like tellurides it did worse than assuming none. Other temperatures are unchecked, and many such glasses soften or crystallise below 600 K.", "at_300_k_w_per_m_k": 0.159, "along_x_y_and_z_at_300_k_w_per_m_k": [0.17, 0.157, 0.151], "by_temperature_w_per_m_k": {"100 K": 0.149, "150 K": 0.155, "200 K": 0.158, "250 K": 0.159, "300 K": 0.159, "400 K": 0.16, "500 K": 0.16, "600 K": 0.16}}, "notes_on_the_results": {"remarks": ["3 of the 6 melts showed Bragg peaks at first, and ended amorphous only when cooled again, faster."]}, "run_times": ["r²SCAN+rVV10 relaxation, perturbation theory and Allen–Feldman sums in our DFT code (96 atoms): 1,025 s on 16 vCPUs (AMD EPYC)."]}